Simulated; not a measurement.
{"formula": "Na2MoO3(SeO3)", "space_group": "P2_13", "property": "band gap under pressure", "method": {"name": "r²SCAN, from cells of slightly less and more volume with the shape and atoms relaxed, at 0 K", "program": "dft", "known_error": "In our tests of r²SCAN on nine mostly stiff crystals without moments, the gap's dE/d ln V was on average 1.0 eV from the measured one and its dE/dP 7 meV per GPa, though a soft crystal's error per GPa can be many times that."}, "notes": ["The remaining notes are on the crystal's structure and ground state.", "In a wide-gap oxide of Ti, V, Nb, Ta, Mo or W, the gap in r²SCAN is typically 0 to 15% below the measured edge of absorption, by our tests."], "values": {"gap_slope_with_pressure_meV_per_GPa": 33.5, "gap_slope_with_log_volume_eV": -1.57, "least_direct_gap_slope_with_log_volume_eV": -1.43, "hydrostatic_bulk_modulus_GPa": 47.0}, "structure": {"cell": {"a": 8.339}, "sites": [["Na", "4a", 0.2523, 0.2523, 0.2523], ["Na", "4a", 0.467, 0.467, 0.467], ["Mo", "4a", 0.008, 0.008, 0.008], ["Se", "4a", 0.6732, 0.6732, 0.6732], ["O", "12b", 0.0046, 0.2558, 0.0999], ["O", "12b", 0.0136, 0.5778, 0.6893]], "relaxed_in": "r²SCAN", "starting_structure": "a measured one from the Crystallography Open Database"}, "ground_state": {"method": "r²SCAN", "program": "dft", "energy_above_hull_meV_per_atom": 0, "band_gap_eV": 4.04, "magnetic_order": "none"}, "notes_on_the_results": {"notes": ["With 2% less and more volume (steps of 0.02 in ln V), and the shape and atoms relaxed, the pressure changes by +0.98 and −0.90 GPa, which is a bulk modulus of 47.0 GPa.", "The r²SCAN gap changes by +29 meV when squeezed and by −34 meV when stretched, so dE/d ln V is −1.57 eV and dE/dP is 33.5 meV per GPa.", "The least direct gap changes by +26 meV when squeezed and by −31 meV when stretched, so its dE/d ln V is −1.43 eV and its dE/dP is 30.4 meV per GPa."]}, "run_times": {"this_property": ["r²SCAN relaxation in a fixed cell, 3 runs (40 atoms, 5×5×5 k-mesh): from 27 s (2 steps) to 58 s (6 steps) on 16 vCPUs (AMD EPYC), summing to 2.2 min.", "r²SCAN single point with band energies, 3 runs (40 atoms, 3×3×3 k-mesh, bands at 8 k-points): 12 to 13 s each on 16 vCPUs (AMD EPYC), summing to 37 s.", "Together these used 45 vCPU-minutes."]}}